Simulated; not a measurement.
{"series": "As in place of S at the dislocations of ZnS", "what_changes": "the dislocation", "about": "These values are gathered from the members' own records, and the series may have further members that aren't given here. A pair of members is compared in the methods that have both. The methods disagree on it if two put it in opposite orders, each by more than any stated margin, and it's otherwise too close to tell if one is within that margin. Signs are counted likewise. A percentage is null where the mean size is within the margin. Agreement between methods doesn't show that they're right.", "quantities": [{"quantity": "the binding energy at the best place found, with the Fermi level at mid-gap unless a note says otherwise, in eV (positive for attraction)", "methods_and_checks": ["Plane-wave PAW DFT, on periodic arrays of dislocations 1 to 4 nm apart. r²SCAN relaxed the structures, and the other methods are single points. This kind of calculation missed its small check against measurements. In Si, r²SCAN binds neutral O 44% and neutral B 90% more strongly than measured, and neutral Au 53% more weakly, though measurements average over sites. A weaker check of sites, mostly against images of nitride alloys, passed with 9 of 10: in eight cases in GaN, AlN and diamond (four from one experiment) r²SCAN puts the solute on the observed side of the core, as its size alone would, and in GaN it picks the dislocation that gathers more Al, but not the one that gathers more Mg. Binding energies in other hosts, and the charge levels, are unchecked."], "members": [{"member": "30° Shockley partial (S core)", "note": "Its charge is +1 at the core and −1 in the perfect crystal. Its record lists doubts."}, {"member": "30° Shockley partial (Zn core)", "note": "Its charge is −1 at the core and −1 in the perfect crystal. Its record lists doubts."}, {"member": "perfect screw dislocation (shuffle set)", "note": "Its charge is −1 at the core and −1 in the perfect crystal.", "r²SCAN": 0.24, "HSE06": 0.24, "dielectric-dependent r²SCAN hybrid": 0.24}]}]}